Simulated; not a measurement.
{"formula": "Zn3V2O8", "space_group": "Cmce", "property": "lattice thermal conductivity", "of": {"temperature_K": 600}, "method": {"name": "the phonons' Boltzmann equation with three-phonon, four-phonon and isotope scattering, and wave-like tunnelling between branches, on forces from r²SCAN", "program": "The DFT code, phono3py 4.13 and FourPhonon 1.3, with our own scripts for the force constants", "known_error": "In our tests near 300 K, some in PBEsol, crystals that were too anharmonic for this method or had imaginary modes came out at 0.3 to 4 times the measured value."}, "notes": ["The crystal is taken as perfectly ordered, and any mixing of its elements on one kind of site, as in a solid solution, would usually lower the conductivity, and greatly if their masses differ widely.", "Wavevectors q are in the reciprocal axes of the conventional cell.", "The remaining notes are on the crystal's structure and ground state.", "In our tests on thirteen oxides of pentavalent V, the gap in r²SCAN was from 13% narrower than the measured one to 30% wider, and more often wider."], "caution": "Some of these results are doubtful; see the notes after them.", "structure": {"cell": {"a": 6.052, "b": 11.54, "c": 8.243}, "sites": [["Zn", "4a", 0, 0, 0], ["Zn", "8e", 0.25, 0.1361, 0.25], ["V", "8f", 0, 0.1223, 0.6202], ["O", "8f", 0, 0.0006, 0.7547], ["O", "8f", 0, 0.2501, 0.2277], ["O", "16g", 0.2284, 0.1183, 0.5011]], "relaxed_in": "r²SCAN", "starting_structure": "a calculated one from the Materials Project"}, "values": {"conductivity_W_per_m_K": null}, "ground_state": {"method": "r²SCAN", "program": "dft", "energy_above_hull_meV_per_atom": 0, "magnetic_order": "none"}, "notes_on_the_results": {"notes": ["The conductivity isn't settled, since at 600 K the calculated widths of its phonons are on average 8.2% of their frequencies, and we trust this perturbation theory only up to 8%. The fitted force constants give no imaginary phonon.", "The solution itself came to 1.99 W/(m K), as a mean over directions. That and the figures below may be far off, and count as no values. In our tests, crystals that were too anharmonic mostly came out at 0.4 to 0.9 times their measured conductivities, but CuI at 4 times. The force constants were fitted to the forces in 54 randomly displaced supercells, with Born charges found by perturbation theory with r²SCAN.", "By direction, the solution came to 1.88 W/(m K) along a, 1.83 along b and 2.27 along c.", "The heat capacity is 3.43 MJ/(m³ K). In displacements as large as classical thermal motion's, the cubic forces are 21% of the harmonic ones. The strongest bonds set that figure, which says little of a loosely held atom. Over all the modes, most of which carry little heat, the phonons' widths are on average 8.2% of their frequencies. Four-phonon collisions make 16% of the scattering of those that carry the heat.", "Half of the heat is carried by phonons below 59 cm⁻¹, and nine tenths below 314, in a spectrum that reaches 927 and whose widest gap runs from 494 to 641. Half is carried by free paths of over 13 nm, in modes that hold 0.33% of the heat capacity. Half is carried by phonons that are faster than 3.2 km/s, and half by those that live longer than 3.0 ps. These medians follow whichever modes still carry the heat, so more scattering can raise them.", "By frequency, in steps of 100 cm⁻¹ from zero, the shares of the heat are 76, 11, 3, 3, 2, 0 and 2%, with 4% above 700. By branch, counted from the lowest at each wavevector, the first 6 carry 22, 33, 19, 3, 0 and 1%, and the other 72 together 22%.", "These are the 8 modes with the largest shares of the heat on this mesh of 210 wavevectors, each with its number of equivalent wavevectors, its frequency, speed and lifetime, and their joint share: branch 1 at q = (0, 0, 1/5), ×2, 28 cm⁻¹, 3.4 km/s, 36 ps, 7.8%; branch 2 at q = (0, 1/3, 0), ×2, 33 cm⁻¹, 3.3 km/s, 29 ps, 7.5%; branch 3 at q = (0, 0, 1/5), ×2, 51 cm⁻¹, 6.1 km/s, 6.2 ps, 4.2%; branch 2 at q = (1/7, 1/3, 0), ×4, 44 cm⁻¹, 3.2 km/s, 10 ps, 3.8%; branch 3 at q = (1/7, 0, 1/5), ×4, 73 cm⁻¹, 6.0 km/s, 3.2 ps, 3.7%; branch 2 at q = (0, 0, 1/5), ×2, 29 cm⁻¹, 3.5 km/s, 15 ps, 3.5%; branch 2 at q = (1/7, 0, 0), ×2, 29 cm⁻¹, 3.7 km/s, 14 ps, 3.4%; branch 2 at q = (1/7, 1/3, 1/5), ×8, 52 cm⁻¹, 3.2 km/s, 4.9 ps, 3.1%. The modes nearest Γ also stand for the longer waves that the mesh misses, so their shares, and those of the lowest frequencies, depend on the mesh. The four-phonon rates are sampled at random, so the lifetime and share of a mode that is scattered mostly that way can be far off.", "It would be 13% higher without four-phonon scattering, the same with one isotope of each element, and the same by relaxation times. Tunnelling between modes gives 37% of it, or 0.73 W/(m K), which is left out of the shares of the heat above. Tunnelling isn't calculated again for any figure in grains, with one isotope or without four-phonon scattering. Our own correction for the longest sound waves, which phono3py's mesh samples poorly, gives 13% of the conductivity. In grains of 100 nm, whose walls scatter every phonon, it is 1.73 W/(m K), or 87% as much.", "At 600 K its phonons are strongly damped. Heat then also shifts their frequencies, which is left out, and can change the value by a third or more.", "A separate calculation of its harmonic spectrum, by frozen waves, found no imaginary mode at its own wavevectors."]}, "run_times": {"this_property": ["Drawing of randomly displaced supercells: 2 s on 4 vCPUs (AMD EPYC).", "r²SCAN single point, 58 runs: from 8 s (78 atoms, 4 k-points) to 35 s (130 atoms, 2×2×2 k-mesh) on 16 vCPUs (AMD EPYC), summing to 16 min.", "r²SCAN DFPT permittivity and Born charges with their ground state (26 atoms, 45 k-points, 45-point k-mesh for the density and further k-points of its own for the field's response): 76 s on 4 vCPUs (Intel Xeon Platinum 8259CL).", "phono3py and FourPhonon, phonon Boltzmann transport with three-phonon scattering and randomly sampled four-phonon processes, after a fit of force constants to given forces (26 atoms, 210 three-phonon q-points): 5.3 min on 16 vCPUs (AMD EPYC).", "Together these used 5.9 vCPU-hours."]}}